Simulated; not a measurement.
{"formula": "Ba8Pd2Pt", "space_group": "C2/m", "property": "Bader charges", "method": {"name": "r²SCAN, with Bader's analysis of the density", "program": "our DFT code", "known_error": "In our tests on over 100 crystals, our DFT code's and VASP's mean charges of an element differed by 0.01 e in the median, and by about 0.3 e at most, in perchlorates, where our DFT code's match a calculation with all the electrons."}, "notes": ["Sites are numbered by element in the order of the structure's list, and are given only where an element's atoms differ by 0.05 e or more.", "A Bader charge is not an oxidation state: in a salt it's usually smaller, and in an alloy it also counts how the atoms share the space.", "Our own script averages the atoms' charges, and gives any maximum of the density on a bond between two like atoms of a non-metal or metalloid to those atoms.", "Electrons between the atoms, as in an electride, count as an atom's unless the density has a maximum there.", "The values leave out spin–orbit coupling."], "values": {"mean_charges_e": {"Ba": 0.71, "Pd": -1.86, "Pt": -1.98}, "charges_of_unlike_sites_e": {"Ba1": 0.57, "Ba2": 0.72, "Ba3": 0.78}, "mean_basin_volumes_Å3": {"Ba": 46.6, "Pd": 48.6, "Pt": 48.0}}, "structure": {"cell": {"a": 13.992, "b": 9.958, "c": 7.792, "beta": 107.41}, "sites": [["Ba", "4i", 0.1391, 0, 0.7576], ["Ba", "4i", 0.4184, 0, 0.2468], ["Ba", "8j", 0.1417, 0.2083, 0.2606], ["Pd", "4i", 0.3052, 0, 0.5387], ["Pt", "2a", 0, 0, 0]], "relaxed_in": "r²SCAN", "starting_structure": "a calculated one from the Alexandria database"}, "ground_state": {"method": "r²SCAN", "program": "our DFT code", "energy_above_hull_meV_per_atom": 37, "magnetic_order": "none"}, "run_times": {"this_property": ["Our DFT code, r²SCAN single point with Bader charges (11 atoms, 175 k-points): 18 s on 16 vCPUs (AMD EPYC)."]}}